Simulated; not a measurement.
{"formula": "Ba2SnGe2", "space_group": "Cmmm", "property": "orbital make-up of the electronic states", "method": {"name": "r²SCAN, with Löwdin's projections of the states", "program": "our DFT code", "known_error": "In our tests on 61 crystals, our DFT code and VASP agreed within 0.05 eV on a centre and 1 point on a share nine times in ten, but another choice of orbitals often changes a share by 10 to 60% of itself, and typically moves a centre by 0.1 eV, or by 0.3 for an early metal's d and 0.7 for a metal's p."}, "notes": ["Our DFT code projects the states on free atoms' orbitals, made orthogonal by Löwdin's method, and our own script averages over energy, so counts and shares are approximate.", "A shell's centre is the mean energy of the middle 80% of its filled states, over all its element's atoms, and its marks are the means around their 10% and 90% points. Its count includes its share of the bonds, so a formally empty shell has one too.", "Energies are from the Fermi level, and states are counted down to −17 eV. A shell may have gaps between its marks, so its centre is a mean and needn't be a level. Weight in a distant band can pull a mark far out, and the centre too.", "Densities of states are of both spins, and are converged to about 5%, except beside narrow peaks and in dips. Those at the Fermi level are averaged over about 0.1 eV, so beside a steep edge they take in its tail.", "The rest of the states lies in shells that aren't named, such as most elements' outer s, or in no orbital, as between the atoms. Most metals' empty p shells aren't projected on, so their neighbours' counts and shares take in part of that weight.", "The empty d shell of Ba is projected on for the shares, and not for the counts.", "The d shell of Ba is wide enough to take in part of the neighbours' states, so its weight at the Fermi level can be too high.", "These states are calculated without spin–orbit coupling, which would split Ba 5p and Sn 5p."], "structure": {"cell": {"a": 4.146, "b": 15.271, "c": 4.989}, "sites": [["Ba", "4i", 0, 0.1255, 0], ["Sn", "2c", 0.5, 0, 0.5], ["Ge", "4j", 0, 0.2981, 0.5]], "relaxed_in": "r²SCAN", "starting_structure": "a calculated one from the Alexandria database"}, "values": {"filled_shells": {"Ba 5p": {"electrons_per_atom": 6.0, "centre_eV": -13.84, "lower_mark_eV": -14.2, "upper_mark_eV": -13.3}, "Sn 5s": {"electrons_per_atom": 1.7, "centre_eV": -6.73, "lower_mark_eV": -8.0, "upper_mark_eV": -3.6}, "Sn 5p": {"electrons_per_atom": 3.2, "centre_eV": -1.52, "lower_mark_eV": -4.9, "upper_mark_eV": -0.5}, "Ge 4s": {"electrons_per_atom": 1.5, "centre_eV": -8.26, "lower_mark_eV": -10.5, "upper_mark_eV": -4.1}, "Ge 4p": {"electrons_per_atom": 3.2, "centre_eV": -2.53, "lower_mark_eV": -7.9, "upper_mark_eV": -0.7}}, "states_at_the_fermi_level_per_eV_per_atom": 0.35, "mean_states_per_eV_per_atom_in_ranges_from_the_fermi_level": {"−1.5 to 0 eV": 0.62, "−0.3 to 0 eV": 0.37, "0 to 0.3 eV": 0.4, "0 to 1.5 eV": 0.46}, "shares_at_the_fermi_level_percent": {"Ba 5d": 35, "Ge 4p": 31, "Sn 5p": 24, "Sn 5s": 3, "Ge 4s": 3, "the rest": 4}, "states_at_the_fermi_level_per_eV_per_atom_of_its_element": {"Ba 5d": 0.3, "Sn 5s": 0.056, "Sn 5p": 0.42, "Ge 4s": 0.026, "Ge 4p": 0.27}}, "ground_state": {"method": "r²SCAN", "program": "our DFT code", "energy_above_hull_meV_per_atom": 69, "magnetic_order": "none"}, "notes_on_the_results": {"notes": ["Within 1.5 eV of the Fermi level the density of states, per eV and atom and averaged over about 0.1 eV, is highest (0.92) at −1.30 eV. It stays above half of that from −2.43 to −0.43 eV, which reaches beyond those 1.5 eV. Within 1.5 eV of the Fermi level it is lowest (0.35) at −0.05 eV."]}, "run_times": {"this_property": ["Our DFT code, r²SCAN single point with density of states, 2 runs (5 atoms, 567 k-points, 3,328-point k-mesh for the density of states): 19 to 20 s each on 16 vCPUs (AMD EPYC).", "Of these, the runs added for the analysis of the shells (methods run: r²SCAN) used 5.1 vCPU-minutes.", "Of these, the runs added for the analysis of the Fermi level (methods run: r²SCAN) used 5.3 vCPU-minutes.", "A calculation may also rest on runs that weren't added for it."]}}